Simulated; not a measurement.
{"formula": "YIrSn3", "space_group": "I4mm", "property": "Mössbauer parameters", "of": {"nucleus": "193Ir"}, "method": {"name": "r²SCAN", "program": "dft", "known_error": "These runs use's own PAW data, which differ from the ground state's."}, "notes": ["Spin–orbit coupling is left out, which can move the gradients at and beside Ir and Sn. In our tests it moved some heavy elements' by next to nothing, and Bi's in Bi₂Se₃ by over half."], "structure": {"cell": {"a": 4.742, "c": 10.924}, "sites": [["Y", "2a", 0, 0, 0], ["Ir", "2a", 0, 0, 0.324], ["Sn", "2a", 0, 0, 0.5544], ["Sn", "4b", 0, 0.5, 0.2287]], "relaxed_in": "r²SCAN", "starting_structure": "a guess, made by putting other elements into a known structure and scaling its cell"}, "values": {"sites": {"Ir": {"isomer_shift_mm_per_s": -0.43, "quadrupole_splitting_mm_per_s": -1.42, "Vzz_1e21_V_per_m2": -9.19, "asymmetry": 0, "Vzz_axis": "along c (towards a neighbouring Sn)"}}}, "ground_state": {"method": "r²SCAN", "program": "dft", "energy_above_hull_meV_per_atom": 209, "magnetic_order": "none"}, "notes_on_the_results": {"notes": ["The parameters are for atoms at rest. Velocities are for the γ ray of 73 keV. The splitting has the sign of eQVzz, for the ground level's tabulated quadrupole moment Q of +751 mb (Stone, IAEA, INDC(NDS)-0833, 2021).", "By Löwdin's projections in the DFT code, Ir's d orbitals hold 8.26 electrons, and dxy + dx²−y² − (dxz + dyz)/2 − dz² is −0.06, with z along the axis of Vzz. These counts move charge from anions to cations, so they compare only between sites with like neighbours, and to about 0.03 electron. A positive imbalance makes Vzz more positive, but uneven p orbitals, which aren't counted, often outweigh it.", "The isomer shift is against Ir metal, from the density at the nucleus by a straight line that is fitted to the measured shifts of 7 sites. So few sites make the known error itself unsure, and five of them are complex ions, which we calculated in salts of our own choice."]}, "run_times": {"this_property": ["r²SCAN single point with electric field gradients (5 atoms, 3,200 k-points): 84 s on 4 vCPUs (Intel Xeon).", "r²SCAN single point with electric field gradients on a coarser k-mesh as a check (5 atoms, 1,600 k-points): 28 s on 4 vCPUs (Intel Xeon).", "r²SCAN single point (5 atoms, 864 k-points): 20 s on 4 vCPUs (AMD EPYC).", "Together these used 8.8 vCPU-minutes."]}}